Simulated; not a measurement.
{"material": "amorphous Hf₉₀Zr₁₀ oxide", "nominal_atomic_percent": {"Hf": 30.0, "O": 66.67, "Zr": 3.33}, "how_its_cells_were_made": "The learned potential PET-MAD-S 1.6 cooled 6 melts of about 100 atoms (starting temperature 4200 to 4500 K) at 92 to 290 K/ps, with its pressure corrected to DFT's, to 45% of their starting temperature, and then to 300 K in a few ps. VASP, in r²SCAN+rVV10 without spin, then relaxed each glass's atoms and volume at 0 K. Springs kept the hot anions from pairing. So fast a quench leaves more disorder than a real glass has, and the composition may really crystallise or unmix.", "cell": "Number 4 of 6. One cell's values scatter about the glass's.", "atoms_in_the_cell": {"Hf": 30, "O": 66, "Zr": 3}, "structure": {"method": "A learned potential's quench, last relaxed in r²SCAN+rVV10 by our DFT code.", "cubic_cell_side_angstrom": 10.607, "positions_angstrom": {"Hf": [[2.4, 8.39, 5.27], [0.37, 7.25, 2.98], [3.43, 3.29, 5.08], [6.38, 1.58, 6.18], [8.91, 9.02, 4.94], [10.17, 2.18, 0.34], [2.27, 0.6, 10.23], [1.6, 0.24, 3.24], [10.49, 9.05, 0.5], [3.29, 0.54, 7.12], [7.12, 10.55, 1.74], [9.14, 1.49, 3.43], [6.78, 3.89, 2.76], [6.09, 8.84, 6.56], [5.69, 6.22, 5.17], [0.91, 8.98, 8.12], [4.35, 1.68, 2.37], [3.01, 4.01, 10.24], [8.63, 0.06, 8.06], [8.38, 7.37, 8.74], [3.63, 6.15, 7.77], [6.1, 5.19, 10.04], [5.48, 1.59, 9.43], [8.44, 3.41, 8.5], [3.43, 5.47, 2.49], [10.53, 6.29, 6.44], [4.66, 8.58, 3.04], [0.44, 1.24, 6.2], [0.36, 5.78, 10.46], [8.7, 3.84, 5.4]], "O": [[6.62, 7.22, 10.24], [7.65, 10.28, 6.14], [6.36, 8.54, 1.86], [7.1, 4.93, 4.54], [5.07, 6.47, 3.23], [7.72, 2.12, 4.73], [8.69, 1.28, 1.47], [4.12, 2.3, 0.26], [10.42, 2.76, 4.83], [6.73, 3.26, 9.79], [4.38, 5.17, 0.69], [0.39, 9.28, 2.48], [7.74, 5.44, 8.78], [5.02, 10.47, 6.29], [9.23, 7.0, 0.01], [4.4, 8.02, 5.15], [9.84, 4.06, 10.1], [0.39, 0.37, 0.36], [4.5, 4.65, 8.82], [8.79, 3.58, 3.06], [10.16, 9.95, 6.77], [3.94, 0.04, 9.13], [5.05, 2.18, 4.86], [2.83, 0.47, 1.54], [6.02, 10.58, 10.6], [2.88, 9.37, 3.52], [2.29, 6.92, 3.51], [7.07, 5.24, 1.35], [1.4, 0.51, 8.1], [0.3, 8.04, 5.03], [4.18, 5.04, 5.9], [9.34, 1.89, 7.07], [5.61, 6.88, 7.09], [8.09, 10.31, 3.53], [10.26, 5.56, 1.99], [8.52, 9.2, 0.98], [2.72, 9.0, 7.19], [8.93, 7.65, 3.26], [1.87, 4.66, 1.21], [2.22, 4.39, 3.87], [6.37, 2.08, 2.05], [10.6, 6.97, 8.52], [2.25, 2.31, 6.37], [2.01, 5.39, 9.16], [4.1, 7.54, 9.05], [6.92, 1.11, 8.14], [4.6, 3.82, 3.0], [10.21, 5.39, 4.64], [6.93, 8.03, 4.94], [4.61, 2.05, 7.64], [3.91, 8.17, 1.23], [2.8, 1.85, 3.65], [9.63, 9.26, 9.16], [7.15, 8.98, 8.32], [0.96, 7.37, 0.97], [1.95, 6.64, 6.57], [9.05, 1.58, 9.45], [5.26, 10.54, 2.86], [8.87, 7.47, 6.67], [1.66, 9.19, 9.88], [9.64, 4.58, 7.1], [1.56, 2.51, 10.11], [2.02, 10.54, 5.42], [10.39, 0.26, 4.44], [0.35, 2.13, 2.35], [7.22, 3.43, 6.84]], "Zr": [[7.87, 7.26, 1.56], [5.07, 8.65, 10.35], [0.37, 4.06, 3.13]]}}, "density": {"method": "The volume that VASP's r²SCAN+rVV10 gave after the learned potential's quench.", "known_error": "It was 4% from the measured density (root mean square) in 45 oxide glasses and dense films.", "g_per_cm3": 9.3}, "thermal_conductivity": {"method": "Calculated by the harmonic theory of Allen and Feldman, in r²SCAN+rVV10 without spin, by our plane-wave PAW DFT code. That relaxed the cell's atoms again at its volume, to 0.003 eV/Å, and found its force constants by perturbation theory, at 500 eV and Γ. They were interpolated to 4×4×4 wavevectors, with the long-ranged forces of the Born charges. A mode's diffusivity sums its couplings to the others by the heat flux, and we gave that sum's delta function a Gaussian's standard deviation of 1.2 meV, which is four spacings of the lower half of the modes. The modes have Bose–Einstein statistics, and the structure is frozen at every temperature. Anharmonicity, the long free paths of sound waves, any electrons' heat and a film's interfaces are left out.", "known_error": "It usually reads low, and it failed its check on films. For about 55 bulk oxide glasses at room temperature, it gave a median 0.8 of the measured value, and 0.65 to 1.1 for eight in ten. About a quarter of those were measured as diffusivities, which we multiplied by our own heat capacities. For 19 oxide and nitride films the median was 0.8 too, but that range was 0.5 to 1.6, and it predicted the changes between one laboratory's films no better than assuming none. In–Zn and In–Ga–Zn oxides read 0.45 to 0.75, and no oxide of Hf or Zr could be checked. Other temperatures are nearly unchecked, and the cold values can be much lower still, as Si₃N₄'s was at 100 K.", "at_300_k_w_per_m_k": 0.853, "along_x_y_and_z_at_300_k_w_per_m_k": [0.905, 0.851, 0.804], "by_temperature_w_per_m_k": {"100 K": 0.41, "150 K": 0.573, "200 K": 0.698, "250 K": 0.789, "300 K": 0.853, "400 K": 0.934, "500 K": 0.978, "600 K": 1.0}}, "dielectric_response": {"method": "Perturbation theory in r²SCAN+rVV10 by our DFT code, on a shifted 2×2×2 mesh, with the ions' part from the harmonic modes at Γ. One soft mode can dominate that part in a cell.", "known_error": "These weren't themselves checked against measurements. In 356 oxide cells both constants were a median 2% above those of a method in VASP, whose static constant erred by about 25% against measured oxides. That one was 1.6 to 1.8 times too high for five of nine films with much La or Zr, and only 0.4 to 0.6 of the four highest measured constants, those of Nb₂O₅, SrTa₂O₆, LaLuO₃ and a bismuth borate.", "electronic_dielectric_constant": 4.5, "static_dielectric_constant": 21.0, "mean_born_charges_e": {"Hf": 5.03, "O": -2.52, "Zr": 5.19}}, "notes_on_the_results": {"remarks": ["1 of the 6 melts showed Bragg peaks at first, and ended amorphous only when cooled again, faster."]}, "run_times": ["r²SCAN+rVV10 relaxation, perturbation theory with a field and Allen–Feldman sums in our DFT code (99 atoms): 880 s on 16 vCPUs (AMD EPYC)."]}